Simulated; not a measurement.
{"formula": "Ni6GeAs", "space_group": "P4/mmm", "property": "orbital make-up of the electronic states", "method": {"name": "r²SCAN, with Löwdin's projections of the states", "program": "our DFT code", "known_error": "In our tests on 61 crystals, our DFT code and VASP agreed within 0.05 eV on a centre and 1 point on a share nine times in ten, but another choice of orbitals often changes a share by 10 to 60% of itself, and typically moves a centre by 0.1 eV, or by 0.3 for an early metal's d and 0.7 for a metal's p."}, "notes": ["Our DFT code projects the states on free atoms' orbitals, made orthogonal by Löwdin's method, and our own script averages over energy, so counts and shares are approximate.", "A shell's centre is the mean energy of the middle 80% of its filled states, over all its element's atoms, and its marks are the means around their 10% and 90% points. Its count includes its share of the bonds, so a formally empty shell has one too.", "Energies are from the Fermi level, and states are counted down to −12 eV, or −17 for Ge 4s, Ge 4p, As 4s and As 4p. A shell may have gaps between its marks, so its centre is a mean and needn't be a level. Weight in a distant band can pull a mark far out, and the centre too.", "Densities of states are of both spins, and are converged to about 5%, except beside narrow peaks and in dips. Those at the Fermi level are averaged over about 0.1 eV, so beside a steep edge they take in its tail.", "The rest of the states lies in shells that aren't named, such as most elements' outer s, or in no orbital, as between the atoms. Most metals' empty p shells aren't projected on, so their neighbours' counts and shares take in part of that weight."], "structure": {"cell": {"a": 3.539, "c": 7.088}, "sites": [["Ni", "1a", 0, 0, 0], ["Ni", "1b", 0, 0, 0.5], ["Ni", "4i", 0, 0.5, 0.2496], ["Ge", "1c", 0.5, 0.5, 0], ["As", "1d", 0.5, 0.5, 0.5]], "relaxed_in": "r²SCAN", "starting_structure": "a calculated one, made by putting other elements into a structure from the Materials Project or the Crystallography Open Database and relaxing it with the learned potential PET-OMat"}, "values": {"filled_shells": {"Ni 3d": {"electrons_per_atom": 8.9, "centre_eV": -2.19, "lower_mark_eV": -4.2, "upper_mark_eV": -0.8}, "Ge 4s": {"electrons_per_atom": 1.5, "centre_eV": -10.15, "lower_mark_eV": -11.9, "upper_mark_eV": -4.1}, "Ge 4p": {"electrons_per_atom": 3.0, "centre_eV": -5.19, "lower_mark_eV": -7.6, "upper_mark_eV": -2.7}, "As 4s": {"electrons_per_atom": 1.7, "centre_eV": -12.89, "lower_mark_eV": -14.3, "upper_mark_eV": -5.5}, "As 4p": {"electrons_per_atom": 3.7, "centre_eV": -5.99, "lower_mark_eV": -8.0, "upper_mark_eV": -3.1}}, "states_at_the_fermi_level_per_eV_per_atom": 0.49, "mean_states_per_eV_per_atom_in_ranges_from_the_fermi_level": {"−1.5 to 0 eV": 1.62, "−0.3 to 0 eV": 0.49, "0 to 0.3 eV": 0.87, "0 to 1.5 eV": 0.51}, "shares_at_the_fermi_level_percent": {"Ni 3d": 80, "As 4p": 10, "Ge 4p": 5, "As 4s": 1, "Ge 4s": 1, "the rest": 3}, "states_at_the_fermi_level_per_eV_per_atom_of_its_element": {"Ni 3d": 0.52, "Ge 4s": 0.02, "Ge 4p": 0.2, "As 4s": 0.021, "As 4p": 0.41}}, "ground_state": {"method": "r²SCAN", "program": "our DFT code", "energy_above_hull_meV_per_atom": 33, "magnetic_order": "none"}, "notes_on_the_results": {"notes": ["Within 1.5 eV of the Fermi level the density of states, per eV and atom and averaged over about 0.1 eV, is highest (3.78) at −1.40 eV. It stays above half of that from −1.78 to −0.98 eV, which reaches beyond those 1.5 eV. Within 1.5 eV of the Fermi level it is lowest (0.29) at +1.15 eV."]}, "run_times": {"this_property": ["Our DFT code, r²SCAN single point with density of states (8 atoms, 500 k-points, 3,610-point k-mesh for the density of states): 14 s on 16 vCPUs (AMD EPYC)."]}}